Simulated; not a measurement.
{"step": "SiCl2I* → SiCl2* + I*", "face": "C49-TiSi₂(021)", "about": "Part of a network of reactions for the thermal atomic layer deposition of TiSi2 on itself. The slab was cut from the crystal at rev-vdW-DF2's lattice (a = 3.537, b = 13.585, c = 3.572 Å), and is 8.6 Å thick, with its lowest 56% of atoms held and Si outermost. In rev-vdW-DF2 it had the lowest surface energy, by only 0.1%, of 34 endings of 9 low-index faces that aren't polar, each in its smallest cell, at chemical potentials midway between those of the film's equilibria with its two neighbouring solids. In rev-vdW-DF2's tests of this slab with Cl, CO and an adatom, a finer k-mesh than the energies' moved an energy of adsorption by up to 0.010 eV (0.7%), a wider cell (where the site was the same) by 0.01 eV (0.8%), and more held layers by 0.04 eV (3.3%), where the percentages are of those energies' mean size. By rev-vdW-DF2's static energies this ending would take up more Si even at the film's Si-poor limit, so a lone fragment here binds to a face that would probably be partly covered. The solid TiSi2 of a cycle's reactions is the usual form, against which this one's static energy is -0.015 eV an atom in rev-vdW-DF2. The film is taken to be this form of the crystal, though it may grow in another, or be amorphous.", "method": "Plane-wave PAW DFT in our DFT code. rev-vdW-DF2 made the structures and vibrations, from starts that learned potentials proposed, and r²SCAN+rVV10, optB88-vdW and RPBE are single points on those structures. optB88-vdW is close kin to rev-vdW-DF2, so their agreement shows little, and RPBE has no dispersion, so it binds large fragments too weakly. A star marks what is adsorbed. Each fragment is alone in its cell on a clean face, where a film that grows is crowded and rough. Energies are electronic, with no zero-point energy unless they say so. The slab is Ti30Si60, with its lowest 50 atoms held, in a cell of 1.36 nm² by 25 Å, with a dipole correction. Its k-mesh is 2×2 shifted for structures and 3×3 for energies, which are extrapolated from a Gaussian smearing of 0.2 eV. Each energy had a search for lower electronic states. rev-vdW-DF2's also tested for a magnet, and the other methods have spin only where it found one. Wavenumbers are with the slab held still, so by the reduced mass the stretch of a bond to one of its atoms is too low, by up to about half where that atom is much the lighter. Reactants and products are each at their lowest found, and apart, from runs that aren't among those timed here. Atoms count as bonded within 1.22 times the sum of their covalent radii plus 0.1 Å, and hollows of different stacking aren't told apart.", "search": "The learned potential PET-MAD began 18 scans and 40 guesses with the bonds half made, and refined the lowest, which it also tried at 24 other places. Another learned potential climbed from 32 copies of the lowest tops. DFT tried 1 of the lowest paths, and a lower one may exist. Moves between sites and conformers are taken to be faster than the step. One calculator jumped between all these structures, which is the likely cause of any warning on its trajectory's energy.", "known_errors": ["Against 15 barriers of small molecules on Ru, Rh, Ir and NiAl, derived from measurements (three are those of functionals that match molecular beams, one of them RPBE), the mean absolute error was 0.41 eV (46% of the mean size) in rev-vdW-DF2, 0.50 (55%) in r²SCAN+rVV10, 0.35 (39%) in optB88-vdW and 0.16 (18%) in RPBE. On average rev-vdW-DF2 put the 7 from the gas 0.56 eV (77%) too low, the 5 splittings on the surface 0.29 eV (31%) too low and the 3 recombinations 0.28 eV (22%) too high. In rev-vdW-DF2, 29 differences between them of over 0.2 eV (0.87 on average) were 58% off, and 86% had the right sign. So rev-vdW-DF2 missed our pass mark (0.2 eV and 25%, with differences under 50% off and 85% right in sign). RPBE met it. Trends between faces are barely tested. No measured case had a halogen, a precursor or a large ligand, or was on Mo or a silicide.", "A random 162 steps were searched again on PET-MAD alone, about three times as hard and from another seed. In rev-vdW-DF2 its top was over 0.1 eV lower (about 14% of a typical barrier) in 24, and that much higher in 11. Only 10 of the lower ones were converged saddles that lead to the products, and those were at most 0.5 eV lower.", "As a test of the program alone, VASP made r²SCAN+rVV10 single points on the same structures for 1099 steps of smaller fragments without spin. Its barriers differed from our DFT code's by a mean 0.004 eV (0.6% of their mean size), and by at most 0.03."], "outcome": "The top is a saddle that was converged on DFT's forces, with a negative curvature along its mode. DFT relaxations from its two sides gave the structures before and after it. Those could stop at 0.05 eV/Å, so either may be a shelf and no true minimum.", "top_above_the_reactants_eV": {"rev-vdW-DF2": 0.38, "r²SCAN+rVV10": 0.36, "optB88-vdW": 0.38, "RPBE": 0.13, "range": "0.25 eV, 80% of their mean size (0.02 eV without RPBE)"}, "reaction_energy_eV": {"rev-vdW-DF2": -0.72, "r²SCAN+rVV10": -0.84, "optB88-vdW": -0.68, "RPBE": -1.01, "range": "0.33 eV, 41% of their mean size (0.16 eV without RPBE)", "signs": "agree"}, "rates": {"about": "By transition-state theory, at kT/h over the highest in free energy of the top and the two sides, with no tunnelling, diffusion or count of equivalent paths. Where two fragments meet, a constant is per site, and is to be multiplied by both coverages. The adsorbate's atoms vibrate harmonically on a rigid slab, with imaginary modes and those under 50 cm⁻¹ raised to that, which understates the entropy of what is loosely bound.", "°C": [200, 300, 400], "forward": {"rev-vdW-DF2_zero_point_change_to_the_top_eV": -0.01, "rev-vdW-DF2_prefactor_over_the_top_at_300_°C_per_s": "2.4e+13", "log10_rate_constant_per_s": {"rev-vdW-DF2": [9.5, 10.2, 10.7], "r²SCAN+rVV10": [9.6, 10.3, 10.7], "optB88-vdW": [9.4, 10.1, 10.6], "RPBE": [12.1, 12.3, 12.5], "range": [2.7, 2.2, 1.9], "range_without_RPBE": [0.2, 0.2, 0.1]}}, "backward": {"rev-vdW-DF2_zero_point_change_to_the_top_eV": -0.01, "rev-vdW-DF2_prefactor_over_the_top_at_300_°C_per_s": "9.2e+12", "log10_rate_constant_per_s": {"rev-vdW-DF2": [1.4, 3.4, 4.9], "r²SCAN+rVV10": [0.3, 2.5, 4.1], "optB88-vdW": [1.8, 3.7, 5.1], "RPBE": [0.9, 3.0, 4.5], "range": [1.5, 1.2, 1.0], "range_without_RPBE": [1.5, 1.2, 1.0]}}}, "in_rev-vdW-DF2": {"apart": {"SiCl2I*": "Si to 1 Si and 1 Ti; Cl to 1 Ti; I to 1 Si and 1 Ti", "SiCl2*": "Si to 2 Si", "I*": "I to 1 Si and 1 Ti"}, "along_the_path": {"before": {"eV_against_the_top_on_the_structures_mesh": -0.23, "parting_Si2–I4_Å": 2.71, "bonded": "Si to 1 Si; I to 1 Si and 1 Ti"}, "top": {"eV_against_the_top_on_the_structures_mesh": 0.0, "parting_Si2–I4_Å": 3.57, "bonded": "Si to 1 Si; I to 1 Si and 1 Ti"}, "after": {"eV_against_the_top_on_the_structures_mesh": -1.09, "parting_Si2–I4_Å": 5.4, "bonded": "Si to 2 Si; I to 1 Si and 1 Ti"}}, "at_the_top": {"bonds_to_the_slab_Å": {"Si2–Si(s)": [2.25], "I4–Si(s)": [2.58], "I4–Ti(s)": [2.97]}, "own_bonds_Å": {"Cl1–Si2": 2.05, "Si2–Cl3": 2.06}, "bader_charge_e": -0.69, "bader_charges_e": {"Cl1": -0.72, "Si2": 1.17, "Cl3": -0.72, "I4": -0.42}, "work_function_eV": {"clean": 4.95, "with_it": 4.64}, "d_band_centre_of_the_bonded_atoms_when_clean_eV": 1.01, "largest_move_of_a_slab_atom_Å": 0.34, "wavenumbers_cm-1": "110i 28 38 42 54 65 95 119 120 236 532 545", "structure_Å": "Cl1 0.00 0.00 2.85; Si2 -1.52 -0.83 1.74; Cl3 -2.86 -1.64 3.07; I4 -3.39 2.21 1.65; Si(s) -1.72 -1.00 -0.50; Ti(s) -2.60 3.35 -0.99; Si(s) -4.44 1.24 -0.49"}}, "doubts": ["Some of these results are doubtful; see the notes after them."], "notes_on_the_results": {"doubts": ["SiCl2I* moves an atom of the slab by 1.34 Å, so it doesn't simply lie on the face as that was cut.", "SiCl2I* is 0.12 eV higher in rev-vdW-DF2 in the lowest pose found with no bond past the usual limit."]}, "run_times": ["a search for a fragment's poses with the learned potential PET-MAD (94 atoms): 471 s on 16 vCPUs (Intel Xeon).", "a search for a step's saddles with the learned potential PET-MAD (94 atoms): 1,534 s on 16 vCPUs (Intel Xeon).", "rev-vdW-DF2 search for a saddle and its ends in our DFT code, with the learned potential PET-MAD choosing the steps, 3 runs (94 atoms): 451 to 653 s each on 16 vCPUs (AMD EPYC, Intel Xeon).", "rev-vdW-DF2 relaxation of a slab in our DFT code (90 atoms): 52 s on 16 vCPUs (Intel Xeon).", "rev-vdW-DF2 single point on a slab in our DFT code, with a search for lower electronic states, 3 runs (90 to 94 atoms): 31 to 283 s each on 16 vCPUs (AMD EPYC, Intel Xeon).", "r²SCAN+rVV10 single point on a slab in our DFT code, with a search for lower electronic states, 2 runs (90 to 94 atoms): 119 to 171 s each on 16 vCPUs (AMD EPYC).", "optB88-vdW single point on a slab in our DFT code, with a search for lower electronic states, 2 runs (90 to 94 atoms): 33 to 53 s each on 16 vCPUs (AMD EPYC).", "RPBE single point on a slab in our DFT code, with a search for lower electronic states, 2 runs (90 to 94 atoms): 44 to 56 s each on 16 vCPUs (AMD EPYC, Intel Xeon).", "searches for saddles and their ends with a learned potential, and not DFT (94 atoms): 21 s on one shared H100.", "rev-vdW-DF2 force constants of an adsorbate by finite differences in our DFT code (94 atoms): 576 s on 16 vCPUs (AMD EPYC)."]}